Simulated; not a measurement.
{"material": "amorphous MgAl₂O₄", "defect": "Te in place of Al", "method": "These results are calculated by density functional theory, in the hybrid HSE06 unless a key names another functional. The film is modelled by 6 periodic cells, with no surface, which were chosen from 8 for a low energy and a wide gap. First the learned potential PET-MAD-S 1.6 quenched them from the melt at about 60 K/ps, with springs to keep hot anions from pairing. r²SCAN then aged each by keeping whichever of over 100 local disturbances lowered it, and r²SCAN+rVV10 relaxed it to zero stress. Plain r²SCAN then relaxed its atoms once more. Each site is a random Al atom of a cell. The film only relaxes about the defect, and isn't melted or annealed with it, so an impurity that was there during growth may be bonded otherwise. Our plane-wave PAW DFT code relaxed each charge at fixed volume and spin, first in r²SCAN (500 eV) from distorted starts and from the neighbouring charges' structures, and then in HSE06 (450 eV) from the best of those, at the k-point (¼, ¼, ¼), with Γ too for the band edges. Spin–orbit coupling and zero-point motion are left out. Charged cells have Kumagai and Oba's correction, and vertical levels that of Gake et al., both in our own code, with the film's dielectric constants from perturbation theory in r²SCAN, at Γ in one to three of its cells.", "known_error": "In our tests, mostly on vacancies, H and main-group guests in oxides and nitrides, a site's thermodynamic level in HSE06 moved by 0.05 eV in VASP at the same structures (root mean square), by 0.2 in a cell four times as large, and by 0.2 with 60% more starts, which moved a mean of six sites by 0.1. Most hardly moved, and a few by 1 eV or more. Those starts moved HSE06's vertical levels by 0.4 eV, and formation energies in both HSE06 and r²SCAN by 0.2, apart from two sites in Si₃N₄. Where we compared them, HSE06's gaps of such cells lay from about 1.5 eV under measured ones (SiO₂ and AlN) to about 1 over (Nb₂O₅), so whether a level near an edge is in a real film's gap isn't settled.", "check_against_measurements": "In HSE06, eleven vertical levels in amorphous oxides were 0.9 eV from measured absorption, photoemission and detrapping energies (root mean square), which misses our bar of 0.6, though an absorption also has the attraction that these leave out. The error in a change was 1.2 eV, against 2.1 for predicting none. HSE06's thermodynamic levels in two silicate glasses failed against redox potentials in melts: under 80% of pairs were in order, and changes were worse than predicting none. A melt compensates each charge and these cells don't, and the errors follow the defect's charge, by about 1 eV for each unit.", "definitions": "A level is the Fermi level at which two relaxed charges are equal in energy, whatever barrier lies between them. A vertical level keeps the atoms of its first charge, and has no attraction between electron and hole. Each method's edges are its own highest filled and lowest empty levels of the same cell with nothing added. They can be tail states, and they and the film's own traps can lie on the miscoordinated atoms that a fast quench leaves. U is the level at which a charge gains an electron less that at which it loses one. It is given only at sites where every carrier is on or beside the defect, and the spin on the Te changes in both steps with no bond between anions made or broken, so its mean needn't be the difference of the mean levels. A carrier counts as spread if under about half of it lies in a sphere of 15 atoms' volume. So small a cell can't hold a shallow, hydrogen-like state. A state with no unpaired electron is spin-restricted. Each method has its own state of each charge, which is the lowest that it found, except that one with a spread carrier has to be 0.7 eV lower to count, and one with a carrier trapped elsewhere 0.5 eV. Charges that weren't tried can be lower, as the film itself can trap further carriers. A bond is any contact within 0.45 Å of the covalent radii's sum that no third atom bridges at over 80°. Formation energies have the Fermi level at the method's own valence edge, and exchange atoms with trigonal Te and fcc Al. They leave out what the glass itself gained, where undoing the defect shows a gain. If the Te held all the change, its formal valence would be the charge plus 3. An atom's spin or share is that in its Voronoi cell.", "charges_tried": ["+3", "+2", "+1", "0"], "site": "2 of 6", "place_angstrom": [7.29, 5.31, 6.71], "bonds_of_the_Al_that_was_there_in_r2scan": "O at 1.83, O at 1.85, O at 1.88, O at 1.90, O at 1.94 Å", "the_host_cells_atoms_by_number_of_bonds_in_r2scan": {"Al": {"4": 19, "5": 10, "6": 1}, "Mg": {"4": 4, "5": 9, "6": 2}, "O": {"3": 37, "4": 21, "5": 2}}, "structure_before_relaxing_made_from_the_r2scan_host": {"lattice_angstrom": [[10.56, -0.087, -0.079], [-0.087, 10.398, -0.064], [-0.079, -0.064, 10.537]], "positions_angstrom": {"Al1": [5.94, 4.64, 3.95], "Al2": [5.95, 8.76, 10.22], "Al3": [5.32, 10.09, 2.38], "Al4": [1.57, 4.06, 5.1], "Al5": [8.89, 0.0, 6.68], "Al6": [9.71, 3.0, 6.85], "Al7": [7.87, 10.24, 4.1], "Al8": [3.29, 1.62, 6.0], "Al9": [7.21, 6.09, 9.44], "Al10": [3.18, 3.06, 10.16], "Al11": [3.85, 9.22, 8.39], "Al12": [7.19, 7.39, 4.43], "Al13": [5.62, 9.8, 5.71], "Al14": [7.66, 0.69, 9.35], "Al15": [1.58, 4.3, 8.34], "Al16": [3.23, 5.03, 2.87], "Al17": [1.91, 7.24, 1.39], "Al18": [8.94, 4.17, 0.92], "Al19": [9.5, 0.74, 1.58], "Al20": [7.02, 2.3, 2.41], "Al21": [2.99, 9.63, 4.07], "Al22": [2.11, 7.1, 7.51], "Al23": [0.29, 9.25, 0.01], "Al24": [0.28, 5.65, 2.69], "Al25": [8.62, 8.23, 8.34], "Al26": [1.85, 6.88, 4.58], "Al27": [1.07, 2.92, 1.7], "Al28": [1.96, 0.83, 8.61], "Al29": [5.17, 1.2, 8.77], "Mg30": [10.23, 6.02, 9.62], "Mg31": [6.69, 2.31, 6.57], "Mg32": [3.83, 2.1, 2.9], "Mg33": [4.25, 4.38, 7.03], "Mg34": [10.3, 2.08, 9.4], "Mg35": [4.41, 6.1, 9.24], "Mg36": [8.94, 4.28, 4.41], "Mg37": [4.57, 6.79, 5.51], "Mg38": [6.35, 3.65, 9.91], "Mg39": [0.56, 1.37, 4.51], "Mg40": [9.75, 6.82, 6.17], "Mg41": [5.39, 6.77, 1.65], "Mg42": [0.98, 9.42, 6.35], "Mg43": [2.75, 0.15, 0.73], "Mg44": [10.33, 8.89, 3.32], "O45": [0.87, 0.31, 9.89], "O46": [1.13, 6.06, 8.43], "O47": [6.85, 2.01, 8.51], "O48": [5.71, 8.7, 1.39], "O49": [0.41, 5.51, 4.59], "O50": [5.92, 5.77, 0.06], "O51": [4.77, 2.57, 9.85], "O52": [8.52, 5.19, 10.15], "O53": [1.61, 4.31, 2.65], "O54": [6.11, 6.34, 3.42], "O55": [0.61, 6.15, 0.96], "O56": [1.29, 9.89, 4.38], "O57": [5.68, 4.97, 5.69], "O58": [5.03, 10.1, 7.43], "O59": [9.62, 1.39, 7.53], "O60": [6.12, 9.73, 3.87], "O61": [10.45, 3.32, 0.46], "O62": [2.68, 2.33, 1.16], "O63": [8.12, 0.9, 2.69], "O64": [4.63, 2.36, 6.94], "O65": [4.52, 8.06, 9.48], "O66": [2.53, 2.45, 4.56], "O67": [10.39, 3.8, 8.21], "O68": [9.96, 8.0, 9.45], "O69": [9.0, 1.08, -0.07], "O70": [9.61, 8.75, 6.77], "O71": [0.25, 1.66, 2.55], "O72": [1.13, 7.42, 6.07], "O73": [-0.03, 3.13, 5.34], "O74": [9.53, 0.26, 4.97], "O75": [7.96, 9.85, 8.13], "O76": [8.36, 6.48, 7.75], "O77": [3.07, 4.66, 9.46], "O78": [8.13, 3.71, 6.42], "O79": [8.14, 6.05, 5.21], "O80": [3.52, 0.34, 9.36], "O81": [7.22, 0.48, 5.85], "O82": [3.3, 7.98, 4.54], "O83": [6.11, 8.03, 5.73], "O84": [5.53, 1.43, 2.25], "O85": [2.94, 5.44, 4.57], "O86": [2.28, 4.03, 6.73], "O87": [1.94, 0.85, 6.87], "O88": [2.26, 8.82, 7.86], "O89": [4.11, 0.25, 5.17], "O90": [1.86, 2.53, 9.07], "O91": [3.5, 10.23, 2.47], "O92": [10.05, 9.51, 1.48], "O93": [7.49, 3.19, 0.99], "O94": [1.05, 7.36, 3.04], "O95": [9.29, 4.79, 2.52], "O96": [6.24, 5.06, 8.22], "O97": [1.91, 8.72, 0.55], "O98": [3.41, 6.4, 1.8], "O99": [7.15, 3.38, 3.81], "O100": [6.13, 0.09, 10.0], "O101": [7.28, 7.84, 9.6], "O102": [3.73, 6.42, 7.29], "O103": [4.6, 3.99, 2.98], "O104": [8.44, 8.5, 3.86], "Te105": [7.29, 5.31, 6.71]}}, "gap_in_hse06_ev": 5.35, "gap_in_r2scan_ev": 4.29, "levels": [{"charges": "+3/+2", "above_valence_edge_in_hse06_ev": 1.85, "below_conduction_edge_in_hse06_ev": 3.5, "above_valence_edge_in_r2scan_ev": 0.89}, {"charges": "+2/+1", "above_valence_edge_in_hse06_ev": 1.07, "below_conduction_edge_in_hse06_ev": 4.28, "above_valence_edge_in_r2scan_ev": 0.34}, {"charges": "+1/0", "above_valence_edge_in_hse06_ev": 3.75, "below_conduction_edge_in_hse06_ev": 1.6, "above_valence_edge_in_r2scan_ev": 2.88}, {"charges": "+3/+1", "above_valence_edge_in_hse06_ev": 1.46, "below_conduction_edge_in_hse06_ev": 3.89, "above_valence_edge_in_r2scan_ev": 0.61}], "vertical_levels": [{"from_charge": "+3", "to_charge": "+2", "above_valence_edge_in_hse06_ev": 4.09, "below_conduction_edge_in_hse06_ev": 1.26}, {"from_charge": "+2", "to_charge": "+3", "above_valence_edge_in_hse06_ev": -0.53, "below_conduction_edge_in_hse06_ev": 5.88, "notes_on_hse06": ["Here it lies within the valence band."]}, {"from_charge": "+2", "to_charge": "+1", "above_valence_edge_in_hse06_ev": 2.69, "below_conduction_edge_in_hse06_ev": 2.65}, {"from_charge": "+1", "to_charge": "+2", "above_valence_edge_in_hse06_ev": -0.45, "below_conduction_edge_in_hse06_ev": 5.8, "notes_on_hse06": ["Here it lies within the valence band."]}, {"from_charge": "0", "to_charge": "+1", "above_valence_edge_in_hse06_ev": 1.48, "below_conduction_edge_in_hse06_ev": 3.87}], "u_by_charge_in_hse06_ev": {"+2": -0.78, "+1": 2.68}, "states_in_hse06": [{"charge": "+3", "unpaired_electrons": 0, "lowest_of_the_charges_tried_at_fermi_levels": "below 1.46 eV", "formation_energy_in_r2scan_ev": 4.04, "correction_included_in_hse06_ev": 2.62, "bonds_of_the_added_Te": "O at 1.88, O at 1.89, O at 1.92, O at 1.94, O at 1.95, O at 1.97 Å", "unpaired_electrons_tried_in_either_method": [0], "starts": {"HSE06": 1, "r²SCAN": 12}, "largest_force_ev_per_angstrom": 0.017, "relaxed_positions_of_atoms_that_moved_over_0.15_angstrom": {"Al3": [5.35, 9.94, 2.53], "Al5": [8.97, 0.13, 6.78], "Al6": [9.7, 3.18, 6.92], "Al7": [7.95, 10.26, 4.23], "Al8": [3.17, 1.77, 6.03], "Al9": [7.15, 6.11, 9.7], "Al12": [7.07, 7.54, 4.28], "Al13": [5.47, 10.17, 5.7], "Al20": [7.06, 2.21, 2.53], "Mg33": [4.09, 4.34, 7.2], "Mg36": [9.03, 4.25, 4.29], "Mg37": [4.45, 6.71, 5.47], "Mg38": [6.3, 3.55, 10.16], "Mg40": [9.73, 7.16, 5.82], "Mg44": [10.41, 8.88, 3.19], "O46": [1.36, 6.05, 8.62], "O48": [5.87, 8.66, 1.44], "O51": [4.77, 2.45, 10.07], "O57": [5.68, 4.8, 5.7], "O59": [9.46, 1.6, 7.62], "O60": [6.1, 9.29, 4.13], "O63": [8.11, 0.75, 2.74], "O67": [10.41, 3.96, 8.27], "O70": [9.72, 8.91, 6.82], "O74": [9.5, 0.41, 5.1], "O76": [8.58, 6.61, 7.48], "O77": [3.3, 4.48, 9.23], "O78": [8.05, 3.94, 6.55], "O79": [8.19, 6.02, 4.97], "O81": [7.11, 0.65, 5.75], "O83": [6.34, 7.33, 5.98], "O84": [5.6, 1.29, 2.6], "O89": [4.04, 0.43, 5.08], "O93": [7.51, 3.14, 1.13], "O96": [6.3, 5.38, 8.2], "O104": [8.55, 8.5, 4.05], "Te105": [7.2, 5.68, 6.58]}}, {"charge": "+2", "unpaired_electrons": 1, "carriers": "on or beside the defect", "formation_energy_in_r2scan_ev": 4.92, "correction_included_in_hse06_ev": 1.35, "bonds_of_the_added_Te": "O at 1.93, O at 1.94, O at 1.97, O at 1.98, O at 2.08 Å", "atoms_with_most_spin": [{"atom": "Te105", "spin": 0.29}, {"atom": "O96", "spin": 0.17, "from_the_added_atom_angstrom": 2.0, "bonds": "Al at 1.87, Te at 1.98, Mg at 2.20, Mg at 2.45 Å"}, {"atom": "O57", "spin": 0.15, "from_the_added_atom_angstrom": 2.1, "bonds": "Al at 1.83, Te at 2.08, Mg at 2.14, Mg at 2.21 Å"}, {"atom": "O76", "spin": 0.14, "from_the_added_atom_angstrom": 1.9, "bonds": "Al at 1.90, Te at 1.94, Mg at 2.11 Å"}], "unpaired_electrons_tried_in_either_method": [1], "starts": {"HSE06": 1, "r²SCAN": 11}, "largest_force_ev_per_angstrom": 0.029, "relaxed_positions_of_atoms_that_moved_over_0.15_angstrom": {"Al9": [7.12, 6.09, 9.82], "Al12": [7.02, 7.66, 4.27], "Mg33": [4.03, 4.34, 7.09], "Mg38": [6.36, 3.5, 9.96], "Mg40": [9.73, 7.12, 5.77], "Mg41": [5.24, 6.85, 1.71], "O46": [1.31, 6.07, 8.62], "O50": [5.79, 5.77, 0.21], "O51": [4.78, 2.45, 9.97], "O54": [5.98, 6.4, 3.47], "O59": [9.49, 1.53, 7.56], "O60": [6.25, 9.45, 3.86], "O76": [8.72, 6.53, 7.53], "O77": [3.25, 4.51, 9.24], "O78": [8.06, 3.88, 6.49], "O79": [8.07, 6.11, 5.02], "O84": [5.59, 1.39, 2.44], "O86": [2.13, 4.09, 6.7], "O96": [6.37, 5.09, 8.44], "O104": [8.58, 8.49, 4.01], "Te105": [7.22, 5.61, 6.72]}}, {"charge": "+1", "unpaired_electrons": 0, "carriers": "on or beside the defect", "lowest_of_the_charges_tried_at_fermi_levels": "above 1.46 eV and below 3.75 eV", "formation_energy_in_r2scan_ev": 5.26, "correction_included_in_hse06_ev": 0.45, "bonds_of_the_added_Te": "O at 1.95, O at 1.96, O at 2.03, O at 2.11, O at 2.35 Å", "unpaired_electrons_tried_in_either_method": [0, 2], "starts": {"HSE06": 1, "r²SCAN": 19}, "largest_force_ev_per_angstrom": 0.041, "relaxed_positions_of_atoms_that_moved_over_0.15_angstrom": {"Al1": [5.85, 4.5, 4.01], "Al9": [7.16, 6.08, 9.97], "Mg31": [6.51, 2.43, 6.47], "Mg33": [4.04, 4.28, 7.08], "Mg38": [6.46, 3.35, 9.85], "Mg40": [9.9, 6.85, 5.98], "Mg41": [5.25, 6.92, 1.89], "O46": [1.28, 6.03, 8.57], "O50": [5.81, 5.94, 0.36], "O51": [4.81, 2.44, 9.92], "O52": [8.63, 5.33, 10.35], "O54": [5.94, 6.29, 3.68], "O57": [5.56, 4.36, 5.75], "O64": [4.46, 2.24, 7.11], "O76": [8.8, 6.44, 7.66], "O77": [3.23, 4.53, 9.32], "O78": [8.11, 3.87, 6.52], "O79": [8.23, 6.11, 5.09], "O96": [6.48, 4.98, 8.65], "Te105": [7.23, 5.58, 6.87]}}, {"charge": "0", "unpaired_electrons": 1, "carriers": "on or beside the defect", "lowest_of_the_charges_tried_at_fermi_levels": "above 3.75 eV", "formation_energy_in_r2scan_ev": 8.14, "bonds_of_the_added_Te": "O at 1.99, O at 2.13, O at 2.15, O at 2.40 Å", "atoms_with_most_spin": [{"atom": "Te105", "spin": 0.56}, {"atom": "O78", "spin": 0.19, "from_the_added_atom_angstrom": 2.5, "bonds": "Al at 1.75, Mg at 1.94, Mg at 2.01 Å"}], "unpaired_electrons_tried_in_either_method": [1], "starts": {"HSE06": 1, "r²SCAN": 15}, "largest_force_ev_per_angstrom": 0.035, "relaxed_positions_of_atoms_that_moved_over_0.15_angstrom": {"Al6": [9.79, 2.88, 6.78], "Al9": [7.07, 6.13, 10.07], "Al17": [1.79, 7.3, 1.48], "Mg33": [4.1, 4.34, 7.07], "Mg35": [4.42, 6.09, 9.43], "Mg38": [6.47, 3.38, 9.82], "Mg40": [9.93, 6.78, 6.07], "Mg41": [5.14, 7.07, 1.97], "O50": [5.76, 6.1, 0.5], "O52": [8.55, 5.33, 10.35], "O54": [5.99, 6.37, 3.59], "O57": [5.42, 4.76, 5.66], "O59": [9.74, 1.28, 7.5], "O76": [8.83, 6.49, 7.77], "O78": [8.23, 3.43, 6.2], "O96": [6.24, 5.09, 8.81], "O98": [3.27, 6.47, 1.89], "Te105": [7.23, 5.6, 6.98]}}]}